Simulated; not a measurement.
{"formula": "Lu1.3Bi0.7Sn2O7", "space_group": "Fd-3m", "property": "random alloy", "of": {"alloy": "(Lu1-xBix)2Sn2O7", "x": 0.35}, "method": {"name": "r²SCAN on a special quasirandom cell of 110 atoms, at 0 K and without the entropy of mixing; the gap is HSE06's without spin–orbit coupling, self-consistent on one k-point, plus what a dense mesh adds in the end members, and with degenerate band edges averaged", "program": "The DFT code, and icet 4.0 for the arrangement", "known_error": "In our tests on 56 compounds of Tl, Pb or Bi, HSE06 without spin–orbit coupling missed the measured gap by 0.5 eV on average, and was usually too wide."}, "notes": ["In our tests two codes' mixing energies differed by up to 1.3 meV per atom, which here would be 0.03 eV in the interaction parameter.", "The distances are means over each shared site's 8 nearest atoms."], "caution": "Some of these results are doubtful; see the notes after them.", "structure": {"origin_choice": 2, "cell": {"a": 10.434}, "sites": [[{"Lu": 0.65, "Bi": 0.35}, "16c", 0, 0, 0], ["Sn", "16d", 0.5, 0.5, 0.5], ["O", "8a", 0.125, 0.125, 0.125], ["O", "48f", 0.4143, 0.125, 0.125]], "relaxed_in": "r²SCAN", "starting_structure": "one between the relaxed Lu2Sn2O7 and Bi2Sn2O7, both begun in the structure of Lu2Sn2O7, which is a calculated one from the Materials Project"}, "values": {"band_gap_eV": 4.49, "band_gap_with_spin_orbit_eV": null, "gap_type": null, "bowing_at_this_x_eV": null, "end_members_gaps_in_this_structure_eV": {"Lu2Sn2O7": 4.42, "Bi2Sn2O7": 3.83}, "mixing_energy_meV_per_atom": -1.3, "interaction_parameter_eV_per_shared_site": -0.031, "formation_energy_eV_per_atom": -2.38, "density_g_per_cm3": 8.46, "volume_Å3_per_atom": 12.91, "volume_above_vegards_law_percent": 0.6, "mean_nearest_neighbour_distances_Å": {"Lu–O": 2.42, "Bi–O": 2.53}}, "ground_state": {"method": "r²SCAN", "program": "dft", "energy_above_hull_meV_per_atom": 7}, "notes_on_the_results": {"notes": ["The gap lies 0.3 eV above the line between the end members', which may come from a distortion that they weren't free to make, or from so small a cell's lack of the clusters that would narrow it.", "The valence top has only 27% of its weight at X, unlike an end member's, so the gap counts as neither direct nor indirect. It may be narrower in a larger cell.", "The gap with spin–orbit coupling has no value, since the valence top's levels lie 0.08 eV apart in this cell, and the coupling moves them differently. Taken as it stands, the coupling's change of −0.16 eV would give 4.33 eV.", "The bowing has no value, since a band edge is unlike the end members'. Taken as they stand, the gaps would give −0.44 eV.", "That figure is of the gap from X to Γ, which is 4.70 eV in Lu2Sn2O7 and 3.83 in Bi2Sn2O7.", "By a learned potential, Bi2Sn2O7 would distort in this structure and gain 19 meV per atom. Its energy and volume leave that out, while the alloy's cell was free to distort, so the mixing energy may be too low, and the departure from Vegard's law may be the distortion's.", "Among measured and predicted phases the hull is of Lu2Sn2O7 (Fd-3m) and Bi2Sn2O7 (Cc), and lies 8 meV per atom below the end members in this structure, from which the mixing energy is taken.", "The structure is the supercell's average, in Lu2Sn2O7's symmetry, and the atoms lie up to 0.30 Å from its sites. A learned potential took the relaxation's first steps, and DFT finished it.", "The formation energy is relative to rhombohedral Bi, hcp Lu (ferromagnetic in r²SCAN, unlike the real metal; the moments lower that metal by about 25 meV per Lu atom), grey Sn and O₂ molecules."]}, "run_times": {"this_property": ["r²SCAN single point, 3 runs (22 atoms): from 4 s (3×3×3 k-mesh) to 10 s (4×4×4 k-mesh, spin-polarised) on 4 vCPUs (AMD EPYC), summing to 20 s.", "r²SCAN relaxation (22 atoms, 4×4×4 k-mesh, 4 steps): 8 s on 4 vCPUs (AMD EPYC).", "r²SCAN single point with band energies, 2 runs (22 atoms, 4×4×4 k-mesh): 5 s (bands at 2 k-points) and 8 s (bands at 20 k-points) on 4 vCPUs (AMD EPYC).", "r²SCAN+SOC single point with band energies (22 atoms, 3×3×3 k-mesh, bands at 6 k-points): 6 s on 16 vCPUs (AMD EPYC).", "The learned potential PET-MAD, first guess at the structure, which DFT may not use (22 atoms): 17 s on 4 vCPUs (AMD EPYC).", "r²SCAN single point, 5 runs (22 atoms): from 10 s (3×3×3 k-mesh, spin-polarised) to 18 s (40 k-points) on 4 vCPUs (AMD EPYC), summing to 70 s.", "r²SCAN relaxation, 3 runs (22 atoms, 3×3×3 k-mesh): from 8 s (2 steps) to 13 s (6 steps) on 4 vCPUs (AMD EPYC), summing to 33 s.", "r²SCAN relaxation (110 atoms, 2×2×2 k-mesh, 7 steps): 1.9 min on 16 vCPUs (AMD EPYC).", "r²SCAN single point with band energies, 5 runs (22 atoms): from 8 s (3×3×3 k-mesh, bands at 6 k-points) to 14 s (3×3×3 k-mesh, bands at 21 k-points) on 4 vCPUs (AMD EPYC), summing to 50 s.", "r²SCAN single point with band energies (110 atoms, 1 k-point, bands at 20 k-points): 2.3 min on 16 vCPUs (AMD EPYC).", "The learned potential PET-MAD, relaxations of the shaken end members, with the choice of their supercell (110 atoms): 2.7 min on 4 vCPUs (AMD EPYC).", "HSE06 single point with band energies, 4 runs (22 atoms, bands at 4 k-points): from 15 s (16 k-points) to 33 s (5 k-points) on 16 vCPUs (AMD EPYC), summing to 1.8 min.", "icet and the learned potential PET-MAD, search for a special quasirandom structure, and its relaxation to start DFT from (110 atoms): 67 s on 4 vCPUs (Intel Xeon).", "r²SCAN+SOC single point with band energies, 2 runs (22 atoms, 5 k-points, bands at 4 k-points): 23 to 24 s each on 4 vCPUs (AMD EPYC).", "r²SCAN+SOC single point with band energies (110 atoms, 1 k-point, bands at 2 k-points): 89 s on 16 vCPUs (AMD EPYC).", "HSE06 single point with unfolded bands (110 atoms, 1 k-point, bands at 4 k-points): 59 min on 16 vCPUs (AMD EPYC).", "Together these used 18 vCPU-hours.", "Of these, the runs added for a random alloy's supercell (methods run: r²SCAN, a learned potential, HSE06, r²SCAN+SOC) used 18 vCPU-hours.", "A calculation may also rest on runs that weren't added for it.", "Its runs, timed or not, include those on its pure end members."]}}